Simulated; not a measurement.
{"formula": "Rb2SeCl6", "space_group": "Fm-3m", "property": "band gap under pressure", "method": {"name": "r²SCAN+rVV10, from cells of slightly less and more volume with the shape and atoms relaxed, at 0 K", "program": "dft", "known_error": "In our tests of r²SCAN on nine mostly stiff crystals without moments, the gap's dE/d ln V was on average 1.0 eV from the measured one and its dE/dP 7 meV per GPa, though a soft crystal's error per GPa can be many times that."}, "notes": ["The remaining notes are on the crystal's structure and ground state.", "The gap of a halide in r²SCAN+rVV10 is typically 25 to 35% too narrow, by our tests."], "structure": {"cell": {"a": 9.92}, "sites": [["Rb", "8c", 0.25, 0.25, 0.25], ["Se", "4a", 0, 0, 0], ["Cl", "24e", 0.2432, 0, 0]], "relaxed_in": "r²SCAN+rVV10", "starting_structure": "a measured one from the Crystallography Open Database"}, "values": {"gap_slope_with_pressure_meV_per_GPa": -108, "gap_slope_with_log_volume_eV": 2.04, "least_direct_gap_slope_with_log_volume_eV": 1.19, "hydrostatic_bulk_modulus_GPa": 19.0}, "ground_state": {"method": "r²SCAN+rVV10", "program": "dft", "energy_above_hull_meV_per_atom": 0, "band_gap_eV": 2.55, "magnetic_order": "none"}, "notes_on_the_results": {"notes": ["With 2% less and more volume (steps of 0.02 in ln V), and the shape and atoms relaxed, the pressure changes by +0.41 and −0.35 GPa, which is a bulk modulus of 19.0 GPa.", "The r²SCAN+rVV10 gap changes by −41 meV when squeezed and by +41 meV when stretched, so dE/d ln V is 2.04 eV and dE/dP is −107.6 meV per GPa.", "The least direct gap changes by −23 meV when squeezed and by +24 meV when stretched, so its dE/d ln V is 1.19 eV and its dE/dP is −62.6 meV per GPa."]}, "run_times": {"this_property": ["r²SCAN+rVV10 relaxation in a fixed cell, 3 runs (9 atoms, 6×6×6 k-mesh): from 6 s (2 steps) to 9 s (3 steps) on 16 vCPUs (AMD EPYC), summing to 23 s.", "r²SCAN+rVV10 single point with band energies, 3 runs (9 atoms, 4×4×4 k-mesh): from 7 s to 8 s (both of those: bands at 9 k-points) on 4 vCPUs (AMD EPYC), summing to 23 s.", "Together these used 7.7 vCPU-minutes."]}}